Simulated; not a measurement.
{"formula": "TaAu5", "space_group": "C2/m", "property": "electric field gradients and quadrupole couplings", "method": {"name": "r²SCAN", "program": "dft", "known_error": "These runs use's own PAW data, which differ from the ground state's."}, "notes": ["The gradients are for atoms at rest. Vzz is the tensor's principal value of largest size. A coupling is the size of eQVzz/h, for the isotope's tabulated quadrupole moment Q (Stone, IAEA, INDC(NDS)-0833, 2021). A site's number counts its element's sites in the structure's order.", "Spin–orbit coupling is left out, which can move the gradients at and beside Ta and Au. In our tests it moved some heavy elements' by next to nothing, and Bi's in Bi₂Se₃ by over half."], "caution": "Some of these results are doubtful; see the notes after them.", "structure": {"cell": {"a": 12.309, "b": 2.862, "c": 6.222, "beta": 105.01}, "sites": [["Ta", "2a", 0, 0, 0], ["Au", "2c", 0, 0, 0.5], ["Au", "4i", 0.3346, 0, 0.6738], ["Au", "4i", 0.3396, 0, 0.161]], "relaxed_in": "r²SCAN", "starting_structure": "a calculated one from the Alexandria database"}, "values": {"sites": {"Ta": {"Vzz_1e21_V_per_m2": -10.4, "asymmetry": 0.86, "isotope": "181Ta", "quadrupole_coupling_size_MHz": 800, "highest_NQR_line_MHz": 158}, "Au1": {"Vzz_1e21_V_per_m2": 4.99, "asymmetry": 0.7, "Vzz_axis": "at 90° to its shortest bond (to Au)", "isotope": "197Au", "quadrupole_coupling_size_MHz": 66.0, "highest_NQR_line_MHz": 35.6}, "Au2": {"Vzz_1e21_V_per_m2": -6.52, "asymmetry": 0.65, "Vzz_axis": "along b (towards a neighbouring Au)", "isotope": "197Au", "quadrupole_coupling_size_MHz": 86.3, "highest_NQR_line_MHz": 46.1}, "Au3": {"Vzz_1e21_V_per_m2": 6.57, "asymmetry": 0.16, "Vzz_axis": "at 39° to its shortest bond (to Ta)", "isotope": "197Au", "quadrupole_coupling_size_MHz": 87.0, "highest_NQR_line_MHz": 43.7}}}, "ground_state": {"method": "r²SCAN", "program": "dft", "energy_above_hull_meV_per_atom": 64, "magnetic_order": "none"}, "notes_on_the_results": {"notes": ["By Löwdin's projections in the DFT code, Au1's d orbitals hold 9.75 electrons, and dxy + dx²−y² − (dxz + dyz)/2 − dz² is −0.01, with z along the axis of Vzz; Au2's d orbitals hold 9.68 electrons, and dxy + dx²−y² − (dxz + dyz)/2 − dz² is +0.01, with z along the axis of Vzz; Au3's d orbitals hold 9.67 electrons, and dxy + dx²−y² − (dxz + dyz)/2 − dz² is +0.04, with z along the axis of Vzz. These counts move charge from anions to cations, so they compare only between sites with like neighbours, and to about 0.03 electron. A positive imbalance makes Vzz more positive, but uneven p orbitals, which aren't counted, often outweigh it.", "The gradient at Au1, Au2 and Au3 is less sure than the known error says. Those of linear gold(I) were 11 to 38% too small, and those of square-planar gold(III) up to 1.9 mm/s off, most of all where the measured one is near zero.", "At Ta, a coarser mesh of k-points may change the gradient by up to a quarter, or by 0.04 × 10²¹ V/m² where it is small.", "Where the asymmetry is near 1, Vzz's sign and axis say little.", "The remaining notes are on the crystal's structure and ground state.", "Another structure of this formula, one from Alexandria in space group P4/mmm, lies 60 meV per atom below the crystal."]}, "run_times": {"this_property": ["r²SCAN single point with electric field gradients (6 atoms, 3,900 k-points): 3.1 min on 16 vCPUs (Intel Xeon).", "r²SCAN single point with electric field gradients on a coarser k-mesh as a check (6 atoms, 1,800 k-points): 61 s on 4 vCPUs (Intel Xeon).", "r²SCAN single point (6 atoms, 864 k-points): 56 s on 4 vCPUs (Intel Xeon).", "Together these used 58 vCPU-minutes."]}}